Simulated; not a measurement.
{"formula": "Ba5(BO3)3(CN)", "space_group": "C222_1", "property": "band gap under pressure", "method": {"name": "r²SCAN, from cells of slightly less and more volume with the shape and atoms relaxed, at 0 K", "program": "dft", "known_error": "In our tests of r²SCAN on nine mostly stiff crystals without moments, the gap's dE/d ln V was on average 1.0 eV from the measured one and its dE/dP 7 meV per GPa, though a soft crystal's error per GPa can be many times that."}, "notes": ["The remaining notes are on the crystal's structure and ground state.", "The gap in r²SCAN is typically 20 to 30% too narrow, by our tests."], "structure": {"cell": {"a": 10.475, "b": 14.746, "c": 8.013}, "sites": [["Ba", "4a", 0.2412, 0, 0], ["Ba", "4b", 0, 0.3609, 0.25], ["Ba", "4b", 0, 0.6449, 0.25], ["Ba", "8c", 0.1361, 0.1282, 0.434], ["B", "4a", 0.6268, 0, 0], ["B", "8c", 0.1948, 0.2102, 0.0306], ["C", "4b", 0, 0.8835, 0.25], ["O", "4a", 0.494, 0, 0], ["O", "8c", 0.1209, 0.1484, 0.117], ["O", "8c", 0.1448, 0.2941, 0.9912], ["O", "8c", 0.1799, 0.3119, 0.488], ["O", "8c", 0.1909, 0.4984, 0.1511], ["N", "4b", 0, 0.9629, 0.25]], "relaxed_in": "r²SCAN", "starting_structure": "a calculated one from the Materials Project"}, "values": {"gap_slope_with_pressure_meV_per_GPa": -19.6, "gap_slope_with_log_volume_eV": 1.29, "least_direct_gap_slope_with_log_volume_eV": 1.36, "hydrostatic_bulk_modulus_GPa": 66.0}, "ground_state": {"method": "r²SCAN", "program": "dft", "energy_above_hull_meV_per_atom": 20, "band_gap_eV": 3.85, "magnetic_order": "none"}, "notes_on_the_results": {"notes": ["With 2% less and more volume (steps of 0.02 in ln V), and the shape and atoms relaxed, the pressure changes by +1.39 and −1.26 GPa, which is a bulk modulus of 66.0 GPa. Each 1% of volume changes a by 0.23%, b by 0.43% and c by 0.33%.", "The r²SCAN gap changes by −25 meV when squeezed and by +27 meV when stretched, so dE/d ln V is 1.29 eV and dE/dP is −19.6 meV per GPa.", "The least direct gap changes by −26 meV when squeezed and by +28 meV when stretched, so its dE/d ln V is 1.36 eV and its dE/dP is −20.5 meV per GPa."]}, "run_times": {"this_property": ["r²SCAN relaxation in a fixed cell, 6 runs (38 atoms, 72 k-points): from 51 s (3 steps) to 94 s (5 steps) on 16 vCPUs (AMD EPYC), summing to 7.0 min.", "r²SCAN single point with band energies, 3 runs (38 atoms, 3×3×3 k-mesh): from 30 s (bands at 26 k-points) to 59 s (bands at 32 k-points) on 16 vCPUs, summing to 2.0 min.", "Together these used 2.4 vCPU-hours."]}}